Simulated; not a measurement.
{"compound": "Os(C5H4Br)(C5H5)", "formula": "C10H9BrOs", "g_per_mol": 399.3, "ligands_with_charges_guessed_from_their_bond_lengths": {"C5H4Br": "Brc1ccc[cH-]1, bound by 5 C in the start", "C5H5": "c1cc[cH-]c1, bound by 5 C in the start"}, "crystal": "This packing is hypothetical. The start is the measured structure of Ru(C5H4Br)(C5H5) (at 100 K, Erhard et al., 2014, doi:10.1039/c3py01232h; COD 1513767), with its Ru replaced by Os. A real crystal of the compound, if there is one, may pack or join in another way, which would probably make it less volatile. As it's used here, it's in P2_1/m and is made of molecules, with 2 C10H9BrOs in a primitive cell.", "method": "Plane-wave PAW DFT in VASP 6.6.1, at 520 eV, without spin–orbit coupling. rev-vdW-DF2 relaxed the crystal, with its cell and in its starting symmetry unless a mode at Γ proved clearly unstable, and the free molecule. r²SCAN-D4, r²SCAN+rVV10 and, in all but the dearest crystals, PBE0-D4 are single points on those structures. The compound is taken to stay this crystal and to evaporate whole: melting, other crystal forms, the loss of a ligand and decomposition weren't calculated, so a value doesn't show that it can be sublimed. Each molecule is in a cube that keeps it over 9 Å from its images, with a dipole correction. The crystal's k-mesh is 3×2×2 for its energies, in a primitive cell of 7.1×7.3×8.9 Å. PBE0's exact exchange is cut off at 7 Å in both phases. No larger or smaller molecule was tried in the vapour. Every method shares rev-vdW-DF2's harmonic vibrations. The crystal has no thermal expansion or disorder, which overstates the entropy of sublimation and the pressure. The gas is ideal, with one conformer and any mirror image. Above its melting point the real pressure is the liquid's, which is lower. The vibrations come from finite differences, of 0.007 Å in the gas and 0.007 Å in the crystal, in a cell of 168 atoms at one k-point, with Phonopy and no dipole–dipole correction. Imaginary modes count as real, and none as under 8 cm⁻¹. By our own approximation, each group that can turn has a weak further spring, so that its entropy tends to a free rotor's and doesn't grow without limit.", "known_errors": ["In a check against measurements, rev-vdW-DF2 met our marks for enthalpies and temperatures, but missed our mark for changes between like compounds. They're mostly halides, carbonyls, cyclopentadienyls and β-diketonates, with no amide or alkoxide. Some vibrations, single points and gases' shapes were redone after its first scores.", "On 69 measured crystals the enthalpy's mean error was 13% in rev-vdW-DF2, 13% in r²SCAN-D4, 19% in r²SCAN+rVV10 and 11% in PBE0-D4, with biases of +8%, +3%, +17% and +3%. Part of that is the measurements', as two of one compound differ by 13% on average, in the 39 that have several. In rev-vdW-DF2 the change between 92 like pairs was off by 14 kJ/mol (81% of its mean size), with the right sign in 40 of the 53 changes of 10 kJ/mol or more.", "On 29, the kelvins at which a measured pressure is reached were off by 8%, 12%, 8% and 12%, in that order of methods, and the pressures by a mean 1.0, 1.6, 1.0 and 1.7 powers of ten. For the 16 metal-organics, hypothetical packings included, log10 of the calculated pressure over the measured one averaged +1.2, +1.9, +0.1 and +2.4, and 9 M(acac)3's entropies of sublimation were 12 to 20% too high, which r²SCAN+rVV10's high enthalpies offset.", "Hypothetical packings were off by 24% in 25 enthalpies and 15% in 6 temperatures, in rev-vdW-DF2. The worst temperature, ZrBr4's, was off by -44%.", "A second DFT program, our DFT code, repeated 44 early crystals' static energies on the same structures. It differed by a mean 1.5% in r²SCAN+rVV10, but was always lower in rev-vdW-DF2: by 4 to 7% for compounds with carbon, and by up to 18% for halides.", "In small crystals, 680 eV (six tested) or finer grids (five) moved the static energies by 0.6% at most. Another 3 Å on the least vacuum and the mesh's least repeat (eleven) moved them by up to 0.3%, or 2% in SbI3. A larger cell for the vibrations moved six crystals' entropies by up to 1.6%, and their lowest optical modes by up to 7%, but in 39 whose first cell had forces of over 0.04 eV/Å it moved the entropy by up to 6%, and in 17 of those a low mode by 10 to 58%. ", "For a random 30 early molecules of over 35 atoms, a longer search of the gas's shapes, from another seed, gained at most 0.6 kJ/mol (0.3% of the static energy). "], "spin": {"net_unpaired_electrons": "0", "about": "No other spin of the crystal's own molecule was calculated."}, "sublimation": [{"change": "Os(C5H4Br)(C5H5), crystal → Os(C5H4Br)(C5H5), gas", "static_energy_kJ_per_mol": {"rev-vdW-DF2": 102.0, "r²SCAN-D4": 91.5, "r²SCAN+rVV10": 106.8, "PBE0-D4": 95.3, "range": "15.3 kJ/mol, 15% of their mean size"}, "enthalpy_at_298_K_kJ_per_mol": {"rev-vdW-DF2": 96.5, "r²SCAN-D4": 86.1, "r²SCAN+rVV10": 101.3, "PBE0-D4": 89.9, "range": "15.2 kJ/mol, 16% of their mean size"}, "entropy_at_298_K_and_1_bar_J_per_mol_K": 206, "zero_point_change_kJ_per_mol": -2.7}], "vapour_pressure_over_the_crystal": {"°C": [25, 50, 100, 150], "log10_Pa": {"r²SCAN-D4": [0.7, 1.9, 3.7, 5.1], "r²SCAN+rVV10": [-2.0, -0.6, 1.6, 3.2], "PBE0-D4": [0.0, 1.2, 3.2, 4.6]}, "K_at_which_it_is_133_Pa_(1_Torr)": {"rev-vdW-DF2": 370, "r²SCAN-D4": 329, "r²SCAN+rVV10": 389, "PBE0-D4": 344, "range": "60 K, 17% of their mean size"}}, "parts_of_the_first_static_energy_kJ_per_mol": {"parting_the_rigid_molecules_in_rev-vdW-DF2": 102.9, "their_relaxing_in_the_gas_in_rev-vdW-DF2": -0.9, "the_D4_term_of_r²SCAN-D4": 56.5, "the_D4_term_of_PBE0-D4": 102.9}, "in_rev-vdW-DF2": {"mean_bonds_Å": {"relaxed_crystal": {"Os–C": 2.2}, "gas": {"Os–C": 2.193}}, "crystal": {"density_g_per_cm3": 3.037, "short_contacts_between_molecules_Å": {"Br···H": 2.92, "Br···C": 3.49, "C···H": 2.85, "Os···C": 4.16}, "lowest_optical_modes_at_Γ_cm-1": "35 38 50 56 60 64 66 72 87 91 105 105", "space_group": "P2_1/m", "hall_symbol": "-P 2yb", "cell_Å_and_degrees": [7.097, 8.945, 7.289, 90.0, 109.323, 90.0], "fractional_sites": "Os 0.7305 0.7500 0.9909; Br 0.1306 0.7500 0.4573; C 0.9685 0.7500 0.8605; C 0.8459 0.6198 0.7946; C 0.6470 0.6696 0.6878; C 0.5311 0.6695 0.1478; C 0.7319 0.6186 0.2457; C 0.8542 0.7500 0.3042; H 0.1270 0.7500 0.9444; H 0.8960 0.5041 0.8187; H 0.5200 0.5976 0.6170; H 0.4028 0.5963 0.0863; H 0.7824 0.5035 0.2759"}, "gas": {"Os(C5H4Br)(C5H5)": {"search": "The learned potential OrbMol-v2 relaxed 16 shaken starts, with any groups turned, and no other isomer tried. DFT relaxed the shape that it has in the crystal's start, and the potential's lowest. The first ended lower, by 2.3 kJ/mol. One ring was then turned halfway to its next atom and it was relaxed again, which gained under 0.3 kJ/mol, if anything.", "ligand_atoms_at_bonding_distance": "Os has 10 C", "dipole_D": 1.97, "symmetry_within_0.3_Å": {"symmetry_number": 1}, "lowest_modes_cm-1": "29 68 139 167 231 301 352 373 402 405 426 428", "structure_Å": "Os -0.135 -0.541 -0.468; Br 0.547 2.177 1.906; C -0.195 0.970 -2.062; C 0.829 0.007 -2.366; C -1.456 0.280 -2.022; C 0.201 -1.279 -2.514; C -1.212 -1.110 -2.301; C 0.667 -1.897 1.068; C -0.747 -1.728 1.281; C 1.300 -0.609 1.183; C -1.004 -0.334 1.530; C 0.262 0.348 1.460; H -0.041 2.031 -1.883; H 1.890 0.216 -2.475; H -2.425 0.732 -1.825; H 0.704 -2.212 -2.758; H -1.965 -1.893 -2.356; H 1.172 -2.838 0.865; H -1.492 -2.520 1.266; H 2.361 -0.390 1.107; H -1.961 0.127 1.758"}}}, "run_times": ["r²SCAN single point on a molecule, to choose its spin, in VASP (21 atoms): 49 s on 16 vCPUs (Intel Xeon).", "rev-vdW-DF2 relaxation of a crystal and its cell in VASP (42 atoms): 209 s on 16 vCPUs (Intel Xeon).", "rev-vdW-DF2 force constants of a crystal by finite differences in VASP, 2 runs (168 atoms): 2,547 to 2,930 s each on 16 vCPUs (AMD EPYC).", "phonons and free energies from the force constants, in Phonopy (42 atoms): 3 s on 4 vCPUs (AMD EPYC).", "single points on a crystal, up to r²SCAN+rVV10, in VASP (42 atoms): 94 s on 16 vCPUs (Intel Xeon).", "single points on a crystal, up to PBE0, in VASP (42 atoms): 575 s on 16 vCPUs (AMD EPYC).", "rev-vdW-DF2 single point on a molecule in its crystal's shape, in VASP (21 atoms): 84 s on 16 vCPUs (AMD EPYC).", "a search of a molecule's shapes, with the learned potential OrbMol-v2 (21 atoms): 33 s on 8 vCPUs (Intel Xeon).", "rev-vdW-DF2 relaxation of a molecule in VASP, 3 runs (21 atoms): 307 to 633 s each on 16 vCPUs (AMD EPYC, Intel Xeon).", "rev-vdW-DF2 force constants of a molecule by finite differences in VASP, 2 runs (21 atoms): 756 to 1,144 s each on 16 vCPUs (Intel Xeon).", "single points on a molecule, up to r²SCAN+rVV10, in VASP (21 atoms): 211 s on 16 vCPUs (Intel Xeon).", "single points on a molecule, up to PBE0, in VASP (21 atoms): 96 s on 16 vCPUs (AMD EPYC)."]}